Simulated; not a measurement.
{"fragment": "cyclo[CCCCHCHCH]", "formula": "C6H3", "face": "tetragonal WSi₂(112)", "about": "Part of a network of reactions for the thermal atomic layer deposition of WSi2 on itself. The slab was cut from the crystal at rev-vdW-DF2's lattice (a = 3.226, c = 7.858 Å), and is 8.4 Å thick, with its lowest 57% of atoms held and Si outermost. In rev-vdW-DF2 it had the lowest surface energy of 19 endings of 9 low-index faces that aren't polar, each in its smallest cell, at chemical potentials midway between those of the film's equilibria with its two neighbouring solids. In rev-vdW-DF2's tests of this slab with Cl, CO and an adatom, a finer k-mesh than the energies' moved an energy of adsorption by up to 0.005 eV (0.3%), a wider cell (where the site was the same) by 0.04 eV (2.4%), and more held layers by 0.09 eV (5.5%), where the percentages are of those energies' mean size. Its outer atoms shift off their symmetric places, in patterns that lie within 0.02 eV a cell of one another. The film is taken to be this form of the crystal, though it may grow in another, or be amorphous.", "method": "Plane-wave PAW DFT. rev-vdW-DF2 made the structures and vibrations, from starts that learned potentials proposed, and r²SCAN+rVV10, optB88-vdW and RPBE are single points on those structures. optB88-vdW is close kin to rev-vdW-DF2, so their agreement shows little, and RPBE has no dispersion, so it binds large fragments too weakly. A star marks what is adsorbed. Each fragment is alone in its cell on a clean face, where a film that grows is crowded and rough. Energies are electronic, with no zero-point energy unless they say so. The slab is W24Si60, with its lowest 48 atoms held, in a cell of 1.24 nm² by 27.5 Å, with a dipole correction. Its k-mesh is 2×2 shifted for structures and 3×3 for energies, which are extrapolated from a Gaussian smearing of 0.2 eV. Each energy had a search for lower electronic states. rev-vdW-DF2's also tested for a magnet, and the other methods have spin only where it found one. Free molecules and solids were relaxed in rev-vdW-DF2 too, in cells and meshes of their own, and each method has one cutoff for them and the slab. Atoms count as bonded within 1.22 times the sum of their covalent radii plus 0.1 Å, and hollows of different stacking aren't told apart. Wavenumbers are with the slab held still, so by the reduced mass the stretch of a bond to one of its atoms is too low, by up to about half where that atom is much the lighter.", "search": "The learned potential PET-MAD relaxed 112 starts, which were made by docking it at random sites. It then tried 96 changes to the lowest. Another learned potential relaxed 144 more starts. DFT relaxed 2 of the proposed structures.", "known_errors": ["Against 9 binding energies of H, O and small molecules on Ru, Rh and Ir, derived from measurements, the mean absolute error was 0.33 eV (29% of the mean size) in rev-vdW-DF2, 0.49 (43%) in r²SCAN+rVV10, 0.33 (29%) in optB88-vdW and 0.29 (25%) in RPBE. In rev-vdW-DF2, all of them were too strong. RPBE's error is mostly that of NH₃ and two alkanes, which it binds too weakly or not at all. In rev-vdW-DF2, 7 differences between them of over 0.2 eV (0.61 on average) were 25% off, and 100% had the right sign. So rev-vdW-DF2 missed our pass mark (0.2 eV and 25%, with differences under 50% off and 85% right in sign). Trends between faces are barely tested. No measured case had a halogen, a precursor or a large ligand, or was on Mo or a compound.", "A random 75 early fragments were searched again, about three times as hard and from another seed. In rev-vdW-DF2 that found a state over 0.1 eV lower (3% of a mean formation energy) in 6 of them, by at most 0.8 eV. The larger ones among them had had about 50 to 65 starts on PET-MAD, where later ones have 112."], "first_starts_that_became_something_else_on_PET-MAD": {"[C]1[C]2[CH][CH][CH][C]12*": 3, "cyclo[CCCCCHCH]* + H*": 1}, "formation_energy_eV": {"reaction": "6 CH4(g) → cyclo[CCCCHCHCH]* + 10.5 H2(g)", "rev-vdW-DF2": 6.69, "r²SCAN+rVV10": 7.55, "optB88-vdW": 6.57, "RPBE": 8.14, "range": "1.57 eV, 22% of their mean size (0.98 eV without RPBE)", "signs": "agree"}, "in_rev-vdW-DF2": {"bonded": "C to 1 Si (×3)", "bonds_to_the_slab_Å": {"C1–Si(s)": [1.88], "C2–Si(s)": [1.92], "C9–Si(s)": [1.91]}, "own_bonds_Å": {"C1–C2": 1.41, "C2–C3": 1.4, "C3–H4": 1.09, "C3–C5": 1.4, "C5–H6": 1.09, "C5–C7": 1.4, "C7–H8": 1.09, "C1–C9": 1.41, "C7–C9": 1.4}, "bader_charge_e": -1.96, "bader_charges_e": {"C1": -0.71, "C2": -0.65, "C3": -0.01, "H4": 0.03, "C5": -0.02, "H6": 0.03, "C7": -0.01, "H8": 0.03, "C9": -0.65}, "work_function_eV": {"clean": 4.63, "with_it": 4.31}, "largest_move_of_a_slab_atom_Å": 0.39, "poses_and_their_eV_above_it_on_the_structures_mesh": [["C to 1 Si (×3)", 0.0], ["C to 1 Si and 1 W; C to 1 Si (×2)", 0.26]], "structure_Å": "C1 0.00 0.00 1.06; C2 1.18 -0.57 1.58; C3 1.70 -0.03 2.76; H4 2.61 -0.42 3.21; C5 1.05 1.06 3.37; H6 1.44 1.45 4.31; C7 -0.04 1.70 2.77; H8 -0.45 2.61 3.21; C9 -0.58 1.18 1.58; Si(s) -0.80 -0.81 -0.44; Si(s) 1.97 -1.51 0.11; Si(s) -1.52 1.95 0.11"}, "run_times": ["a search for a fragment's poses with the learned potential PET-MAD (93 atoms): 754 s on 16 vCPUs (AMD EPYC).", "relaxations with a learned potential, and not DFT (93 atoms): 33 s on one shared H100.", "rev-vdW-DF2 relaxation of a slab, 3 runs (84 to 93 atoms): 26 to 238 s each on 16 vCPUs (AMD EPYC, Intel Xeon).", "rev-vdW-DF2 single point on a slab, with a search for lower electronic states, 3 runs (84 to 93 atoms): 15 to 674 s each on 16 vCPUs (AMD EPYC, Intel Xeon).", "r²SCAN+rVV10 single point on a slab, with a search for lower electronic states, 2 runs (84 to 93 atoms): 90 to 188 s each on 16 vCPUs (AMD EPYC).", "optB88-vdW single point on a slab, with a search for lower electronic states, 2 runs (84 to 93 atoms): 30 to 40 s each on 16 vCPUs (AMD EPYC).", "RPBE single point on a slab, with a search for lower electronic states, 2 runs (84 to 93 atoms): 39 to 142 s each on 16 vCPUs (Intel Xeon).", "rev-vdW-DF2 force constants of an adsorbate by finite differences in the DFT code, 2 runs (93 atoms): 373 to 899 s each on 16 vCPUs (AMD EPYC, Intel Xeon)."]}